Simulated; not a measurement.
{"formula": "C16H24Cl6N2Pt", "space_group": "P-1", "property": "Bader charges", "method": {"name": "r²SCAN+rVV10, with Bader's analysis of the density", "program": "our DFT code", "known_error": "In our tests on over 100 crystals, our DFT code's and VASP's mean charges of an element differed by 0.01 e in the median, and by about 0.3 e at most, in perchlorates, where our DFT code's match a calculation with all the electrons."}, "notes": ["Sites are numbered by element in the order of the structure's list, and are given only where an element's atoms differ by 0.05 e or more.", "A Bader charge is not an oxidation state: in a salt it's usually smaller, and in an alloy it also counts how the atoms share the space.", "Our own script averages the atoms' charges, and gives any maximum of the density on a bond between two like atoms of a non-metal or metalloid to those atoms.", "The values leave out spin–orbit coupling.", "The remaining notes are on the crystal's structure and ground state.", "In a crystal of molecules, the gap in r²SCAN+rVV10 was typically 35 to 45% narrower than by G₀W₀ in our tests.", "With spin–orbit coupling a gap in r²SCAN+rVV10 is usually too narrow, so it needn't be nearer the real one than the gap without."], "values": {"mean_charges_e": {"N": -1.35, "H": 0.11, "Pt": 1.1, "C": 0.11, "Cl": -0.46}, "charges_of_unlike_sites_e": {"H1": 0.07, "H2": 0.09, "H3": 0.06, "H4": 0.07, "H5": 0.12, "H6": 0.09, "H7": 0.06, "H8": 0.5, "H9": 0.05, "H10": 0.04, "H11": 0.07, "H12": 0.1, "C1": -0.04, "C2": 0.0, "C3": 0.01, "C4": 0.01, "C5": 0.47, "C6": -0.03, "C7": 0.49, "C8": -0.03}, "mean_basin_volumes_Å3": {"N": 13.2, "H": 6.1, "Pt": 14.2, "C": 10.1, "Cl": 29.2}}, "structure": {"cell": {"a": 7.315, "b": 8.998, "c": 9.417, "alpha": 98.99, "beta": 109, "gamma": 109.21}, "sites": [["N", "2i", 0.2771, 0.7807, 0.6737], ["H", "2i", 0.1581, 0.443, 0.1861], ["H", "2i", 0.1332, 0.0246, 0.6558], ["H", "2i", 0.2024, 0.5682, 0.8314], ["H", "2i", 0.149, 0.6258, 0.1366], ["H", "2i", 0.2454, 0.8793, 0.3432], ["H", "2i", 0.2568, 0.439, 0.4622], ["H", "2i", 0.2758, 0.1031, 0.5432], ["H", "2i", 0.2848, 0.8301, 0.7827], ["H", "2i", 0.2423, 0.4151, 0.7169], ["H", "2i", 0.3917, 0.6102, 0.2228], ["H", "2i", 0.4099, 0.108, 0.7413], ["H", "2i", 0.4606, 0.599, 0.8499], ["Pt", "1a", 0, 0, 0], ["C", "2i", 0.2334, 0.5772, 0.2226], ["C", "2i", 0.2507, 0.6498, 0.3824], ["C", "2i", 0.2562, 0.8077, 0.4257], ["C", "2i", 0.2617, 0.5619, 0.4925], ["C", "2i", 0.2692, 0.873, 0.5732], ["C", "2i", 0.2724, 0.0372, 0.6305], ["C", "2i", 0.2761, 0.6292, 0.6401], ["C", "2i", 0.2948, 0.5471, 0.7659], ["Cl", "2i", 0.1656, 0.227, 0.9274], ["Cl", "2i", 0.1888, 0.1559, 0.2637], ["Cl", "2i", 0.2701, 0.9123, 0.0155]], "relaxed_in": "r²SCAN+rVV10", "starting_structure": "a measured one from the Crystallography Open Database"}, "ground_state": {"method": "r²SCAN+rVV10", "program": "our DFT code", "energy_above_hull_meV_per_atom": 91, "magnetic_order": "none"}, "notes_on_the_results": {"notes": ["The remaining notes are on the crystal's structure and ground state.", "Its volume ends 6% smaller than in the measured structure from which it began. The calculation leaves out thermal and zero-point expansion."]}, "run_times": {"this_property": ["Our DFT code, r²SCAN+rVV10 single point with Bader charges (49 atoms, 80 k-points): 15 s on 16 vCPUs (AMD EPYC)."]}}